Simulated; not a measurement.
{"formula": "LiNp2F8", "space_group": "C2/m", "property": "Mössbauer parameters", "of": {"nucleus": "237Np"}, "method": {"name": "r²SCAN", "program": "dft", "known_error": "In our tests its isomer shifts missed 6 measured ones by 6 mm/s on average, of a range of 92."}, "notes": ["The parameters are for atoms at rest. They are calculated with harder PAW data than usual. Velocities are for the γ ray of 59.54 keV. They are calculated without the U, on the structure and in the magnetic order that r²SCAN+U gave. The coupling is eQVzz, for the ground level's tabulated quadrupole moment Q of +3886 mb (Stone, IAEA, INDC(NDS)-0833, 2021).", "The isomer shift is against NpAl₂, from the density at the nucleus by a straight line that is fitted to the measured shifts of 6 sites. So few sites, of which only one is in a metal, make the known error itself unsure. The one of Np(VI) was missed by 16 mm/s when it was left out of the fit. We haven't compared this nucleus's calculated couplings with measured ones.", "Spin–orbit coupling is left out, which can move the gradients at and beside Np. In our tests it moved some heavy elements' by next to nothing, and Bi's in Bi₂Se₃ by over half.", "The gradients are those of the magnetic state, whose order, uneven filling of the orbitals or slight distortion can give a site a gradient or an asymmetry that the structure's symmetry forbids.", "The remaining notes are on the crystal's structure and ground state.", "The ground state's moments on neptunium are the spins alone, without the orbital moments that spin–orbit coupling brings. The real moments on neptunium, and their order, may be quite different, or they may vanish.", "r²SCAN+U can choose the wrong magnetic order, or give one to a crystal that really has none."], "caution": "The crystal's structure or ground state is in some doubt; see the notes after the results.", "structure": {"cell": {"a": 7.181, "b": 10.71, "c": 4.429, "beta": 103.84}, "sites": [["Li", "2a", 0, 0, 0], ["Np", "4g", 0, 0.3226, 0], ["F", "4h", 0, 0.2628, 0.5], ["F", "4i", 0.392, 0, 0.7196], ["F", "8j", 0.187, 0.1376, 0.06]], "relaxed_in": "r²SCAN+U (U = 1 eV on Np)", "starting_structure": "a calculated one from the Alexandria database"}, "values": {"sites": {"Np": {"isomer_shift_mm_per_s": 15, "quadrupole_coupling_mm_per_s": null}}}, "ground_state": {"method": "r²SCAN+U", "program": "dft", "energy_above_hull_meV_per_atom": 73, "magnetic_order": "antiferromagnetic", "kind_of_order_is_decided_in_this_method": false}, "notes_on_the_results": {"notes": ["At Np the calculation gives a quadrupole coupling eQVzz of +53.61 mm/s, from Vzz = +27.4 at 57° to its shortest bond (to F) and η = 0.23, with Vzz in 10²¹ V/m².", "No quadrupole coupling is given as a value, since the f shell may be partly filled, and this calculation can't be relied on for which of its orbitals are filled.", "No hyperfine field is given, since at Np it usually comes mostly from the 5f electrons' orbital moment, which needs spin–orbit coupling.", "The remaining notes are on the crystal's structure and ground state.", "The magnetic order is undecided, since the lowest states are too close to rank with confidence.", "An order of the f orbitals shifts atoms by up to 0.02 Å, which is averaged out in the structure that is given.", "The electrons with a U may settle in several states, and this is the lowest that a search found in this cell.", "The ground state's band edges weren't searched for again with spin–orbit coupling, so its gap with that may be too wide."]}, "run_times": {"this_property": ["r²SCAN single point, 2 runs (44 atoms, spin-polarised): 2.8 min (18 k-points) and 40 min (150 k-points) on 16 vCPUs.", "r²SCAN single point with electric field gradients, 2 runs (44 atoms, spin-polarised, 800 eV cutoff): 65 min (90 k-points) and 2.4 h (168 k-points) on 32 vCPUs (Intel Xeon).", "Together these used 123 vCPU-hours."]}}